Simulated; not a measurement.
{"title": "Co-reactant's ligand exchange, on α-cristobalite SiO₂(101) with 4.9 single silanols per nm²: first MgCp₂ binds at O–H and loses Cp as CpH; and in this step H₂O replaces the grafted group's Cp with OH, releasing CpH, helped by one H₂O from the gas, which passes the proton on", "sort": "co-reactant's ligand exchange", "process": "Steps of this sort occur in a co-reactant's half-cycle of atomic layer deposition. These molecules and this surface are one of many combinations that were calculated for comparison, and need not be a working process.", "equation": "O–Mg(C₅H₅)* + H₂O + H₂O → O–Mg(OH)* + CpH + H₂O", "notation": "A star marks what is bound to the surface. The atoms before a grafted atom count the surface's hydrogens that its ligands have taken, and it may be bonded to more. Cp is cyclopentadienyl. Energies from the gas include the helping molecule's own adsorption.", "surface": "α-cristobalite SiO₂(101) with 4.9 single silanols per nm², carrying the product of O–H* + MgCp₂ → O–Mg(C₅H₅)* + CpH. Its Mg atom is bonded to one O and one OH of the face's own", "molecules": ["MgCp₂, bis(cyclopentadienyl)magnesium", "H₂O, water", "CpH, cyclopentadiene"], "series": [{"series": "on α-cristobalite SiO₂(101) with 4.9 single silanols per nm²: first M(C₅H₅)₂ binds at O–H and loses Cp as CpH; and in this step H₂O replaces the grafted group's Cp with OH, releasing CpH, helped by one H₂O from the gas, which passes the proton on", "what_changes": "the central atom M", "here": "Mg"}, {"series": "on α-cristobalite SiO₂(101) with 4.9 single silanols per nm²: first MgL₂ binds at O–H and loses L as HL; and in this step H₂O replaces the grafted group's L with OH, releasing HL, helped by one H₂O from the gas, which passes the proton on", "what_changes": "the ligand L", "here": "Cp"}, {"series": "on α-cristobalite SiO₂(101) with 4.9 single silanols per nm²: first MgCp₂ binds at O–H and loses Cp as CpH; and in this step H₂O replaces the grafted group's Cp with OH, releasing CpH, with or without a helper, whose own adsorption counts in energies from the gas", "what_changes": "the helping molecule", "here": "one H₂O from the gas, which passes the proton on"}], "method": {"slab": "The slab was cut from the bulk crystal, with two sheets of tetrahedra. Its lowest layers are held at the bulk's places, and their cut bonds are capped with H. Its top was annealed with the learned potential PET-MAD-S 1.6, and r²SCAN+rVV10 then chose among several forms. The cell has r²SCAN+rVV10's own lattice constants. For this record DFT relaxed all but the 40 held atoms of the slab's 122 (MgSi₃₂C₅H₂₀O₆₄), in a periodic cell of 12.86 by 12.86 Å at 99° (1.63 nm²) that is 25 Å high.", "dft": "Plane-wave PAW DFT in our DFT code, with a cutoff of 540 eV (around which the plane waves fade out), the Γ point alone, Gaussian smearing of 0.01 eV and a dipole correction. Each gas is one molecule in a box, at the same cutoff. Structures were converged on r²SCAN+rVV10's own forces, to 0.03 eV/Å unless a doubt says otherwise, by our optimiser, in which a learned potential only chooses the next point. Each energy is then a single point with a search for lower electronic states, magnetic ones included. The values in HSE06-D3(BJ), rev-vdW-DF2, RPBE and ωB97M-V are such single points on r²SCAN+rVV10's structures, and not those methods' own minima or saddles. RPBE has no dispersion term, so can put a state that dispersion binds, as it does a large adsorbed molecule, far too high.", "search": "Paths were searched with the potential PET-MAD (PET-MAD-S 1.6, learned from r²SCAN without spin), with D3(BJ) added. From 2 choices of reacting atoms it relaxed 216 poses with the bonds half made, tried to climb from 28 of them to saddles, and drove the bonds from 20 other starts, and found 24 paths, repeats included. A second learned potential made 155 further searches for saddles and relaxed 200 poses of the adsorbed gas. The path that is given began as the second potential's proposal. 7 of the lowest paths were then tried in DFT. The record gives one that runs downhill from the gas if there is one, and otherwise the lowest, preferring those without side reactions. Each saddle has a negative curvature in DFT, and was followed down on both sides. A lower path, or another reaction altogether, may exist. Any barrier between the gas and the path's start wasn't searched for in DFT.", "clusters": "A value “on a cluster” is the slab's in ωB97M-V, plus the named method's less ωB97M-V's on C5H16MgO5Si2, which is cut from each structure around the reacting atoms, with H on its 6 cut bonds. A gas is its own cluster. Those runs are our DFT code's, all-electron and scalar-relativistic, with the functionals in x2c-TZVPPall with added diffuse functions, and with no counterpoise correction. CCSD(T) is on restricted Hartree–Fock orbitals, with a frozen core and frozen natural orbitals, in x2c-TZVPPall, and MP2 adds the step to x2c-QZVPPall with diffuse functions, without extrapolating. Whatever the cluster leaves out, such as most of a molecule's binding by dispersion, stays the hybrid's. As a test of the cut, the change from r²SCAN+rVV10 to ωB97M-V in the barrier differs by 0.03 eV between cluster and slab, or 2% of that value.", "zero_point_terms": "They are harmonic, from the vibrations of 17 atoms at and around the reacting bonds, with all the others held. Each is for r²SCAN+rVV10's own states, and needn't suit a method whose value is between others.", "warnings": "The optimiser's points go through the program's interface for dynamics, which can warn of a trajectory's energy whenever the search jumps to an unrelated structure. A real change of electronic state at a given structure shows against its single point, and is then listed as a doubt."}, "known_errors": ["This sort of step missed our check against measurements. Against 4 measured apparent activation energies, of silanes with silica's OH and of water with Al–CH₃, with zero-point terms added, r²SCAN+rVV10 was off by 0.27 eV on average (31% of their mean size), and too low in 2. On the same structures the error was 0.26 eV (30%) in HSE06-D3(BJ), 0.28 eV (33%) in rev-vdW-DF2, 0.48 eV (56%) in RPBE. Of 5 differences over 0.3 eV between those cases, r²SCAN+rVV10 had the right sign in 3, and was off by 0.45 eV (55%) on average. One reference was measured in supercritical CO₂, and one is our slope through two measured rates. No barrier of a metal precursor, or on a nitride, was checked. As a rough test of energies, one molecule's ligand exchanges in r²SCAN+rVV10 released this share of a whole cycle's measured heat, which includes the film's condensation: 72% for Al₂O₃.", "In 97 random steps of this kind, searched with one potential, a second search with twice the tries found a path more than 0.1 eV lower, or one with no barrier, in 16, where barriers averaged 0.9 eV. Three slower ones hadn't ended, and neither search can find a mechanism that wasn't among its routes.", "On our structures, mostly of non-metals, VASP's single points repeated 133 of r²SCAN+rVV10's barriers to 0.008 eV on average (1% of their mean size), and 159 reaction energies to 0.012 eV (1%). A finer k-mesh moved such values by under 0.01 eV on average (under 1%), and by 0.17 eV at most.", "Energies are electronic ones, extrapolated to no smearing, with no zero-point, thermal or entropy terms and no spin–orbit coupling. They hold for this slab and coverage, and the slab's size wasn't varied for this case."], "doubts": ["Some of these results are doubtful; see the notes after them."], "reacting_bonds": {"site_and_mechanism": "at the grafted Mg, with H₂O passing the proton on", "bonds_to_form": ["H124–O126", "H127–C114", "Mg112–O123"], "bonds_to_break": ["O126–H127", "O123–H124"], "bonds_free_to_break_or_stay": ["Mg112–C113", "Mg112–C114", "Mg112–C115", "Mg112–C116", "Mg112–C117"]}, "outcome": "One saddle was found on the path. The path's largest rise is from the adsorbed complex to the products apart.", "values": [{"quantity": "barrier", "definition": "The energy of the saddle less that of the adsorbed complex. The path itself starts 0.36 eV above the latter, and no barrier between those two was calculated.", "eV": {"r²SCAN+rVV10": 1.16, "CCSD(T) on a cluster": 1.42, "HSE06-D3(BJ)": 1.24, "rev-vdW-DF2": 1.02, "RPBE": 1.03, "ωB97M-V": 1.41}, "agreement": "The slab's 4 methods with dispersion span 0.39 eV, or 34% of r²SCAN+rVV10's value.", "zero_point_term_to_add_eV": {"r²SCAN+rVV10": -0.12}}, {"quantity": "saddle's energy from the gas", "definition": "The energy of the saddle less that of the reactants apart. It's negative where the saddle lies below the gas's level.", "eV": {"r²SCAN+rVV10": -0.88, "CCSD(T) on a cluster": -0.44, "HSE06-D3(BJ)": -0.66, "rev-vdW-DF2": -0.83, "RPBE": 0.02, "ωB97M-V": -0.48}, "agreement": "The slab's 4 methods with dispersion agree on the sign, and span 0.40 eV, or 45% of r²SCAN+rVV10's value.", "zero_point_term_to_add_eV": {"r²SCAN+rVV10": 0.08}}, {"quantity": "reverse barrier", "definition": "The energy of the saddle less that of the path's end.", "eV": {"r²SCAN+rVV10": 0.82, "CCSD(T) on a cluster": 1.16, "HSE06-D3(BJ)": 0.94, "rev-vdW-DF2": 0.82, "RPBE": 0.77, "ωB97M-V": 1.1}, "agreement": "The slab's 4 methods with dispersion span 0.28 eV, or 34% of r²SCAN+rVV10's value.", "zero_point_term_to_add_eV": {"r²SCAN+rVV10": -0.12}}, {"quantity": "largest rise", "definition": "Each method's own largest rise from one state to a later one, between the reactants and the products, among the states that it calculated. In r²SCAN+rVV10 it's from the adsorbed complex to the products apart.", "eV": {"r²SCAN+rVV10": 1.96, "CCSD(T) on a cluster": 1.75, "HSE06-D3(BJ)": 1.87, "rev-vdW-DF2": 1.65, "RPBE": 1.03, "ωB97M-V": 1.82}, "agreement": "The slab's 4 methods with dispersion span 0.31 eV, or 16% of r²SCAN+rVV10's value.", "zero_point_term_to_add_eV": {"r²SCAN+rVV10": -0.17}}, {"quantity": "adsorption energy", "definition": "The energy of the adsorbed complex less that of the reactants apart. It's negative where the gas binds, before it reacts. Only places near the reacting sites were searched.", "eV": {"r²SCAN+rVV10": -2.05, "CCSD(T) on a cluster": -1.86, "HSE06-D3(BJ)": -1.9, "rev-vdW-DF2": -1.85, "RPBE": -1.01, "ωB97M-V": -1.88}, "agreement": "The slab's 4 methods with dispersion agree on the sign, and span 0.20 eV, or 10% of r²SCAN+rVV10's value. RPBE, without dispersion, has the same sign as r²SCAN+rVV10.", "zero_point_term_to_add_eV": {"r²SCAN+rVV10": 0.2}}, {"quantity": "reaction energy", "definition": "The energy of the products apart less that of the reactants apart. It's negative where the step releases energy. The surface after was relaxed from this path's end, and may not be in its lowest form.", "eV": {"r²SCAN+rVV10": -0.08, "CCSD(T) on a cluster": -0.11, "HSE06-D3(BJ)": -0.03, "rev-vdW-DF2": -0.21, "RPBE": -0.24, "ωB97M-V": -0.06}, "agreement": "The slab's 4 methods with dispersion agree on the sign, and span 0.18 eV. RPBE, without dispersion, has the same sign as r²SCAN+rVV10.", "zero_point_term_to_add_eV": {"r²SCAN+rVV10": 0.03}}, {"quantity": "reaction energy before anything leaves", "definition": "The energy of the path's end less that of the reactants apart.", "eV": {"r²SCAN+rVV10": -1.7, "CCSD(T) on a cluster": -1.6, "HSE06-D3(BJ)": -1.6, "rev-vdW-DF2": -1.65, "RPBE": -0.75, "ωB97M-V": -1.58}, "agreement": "The slab's 4 methods with dispersion agree on the sign, and span 0.12 eV, or 7% of r²SCAN+rVV10's value. RPBE, without dispersion, has the same sign as r²SCAN+rVV10.", "zero_point_term_to_add_eV": {"r²SCAN+rVV10": 0.2}}, {"quantity": "desorption energy of what leaves", "definition": "The energy of the products apart less that of the path's end. It includes the surface's relaxation afterwards, and no barrier to it was searched for.", "eV": {"r²SCAN+rVV10": 1.62, "CCSD(T) on a cluster": 1.49, "HSE06-D3(BJ)": 1.57, "rev-vdW-DF2": 1.45, "RPBE": 0.51, "ωB97M-V": 1.52}, "agreement": "The slab's 4 methods with dispersion agree on the sign, and span 0.17 eV, or 10% of r²SCAN+rVV10's value. RPBE, without dispersion, has the same sign as r²SCAN+rVV10.", "zero_point_term_to_add_eV": {"r²SCAN+rVV10": -0.17}}], "rate_constants": {"about": "log₁₀ of rates in s⁻¹ over one saddle at one site, by harmonic transition-state theory. Each takes its method's energies, and r²SCAN+rVV10's quantum vibrations of the atoms that the zero-point terms cover, with those under 50 cm⁻¹ raised to that. The spread is that of the methods with dispersion. It isn't the whole error, since tunnelling, other paths, anharmonic motion and the other atoms' entropy are left out. None is given where a barrier is too low for the theory, or from a molecule that the method binds by under 3kT. They haven't been checked against measurements, and aren't rates of growth or etching.", "tables": [{"of": "From the adsorbed complex over the saddle. The molecule can desorb instead, so this doesn't rank gases by how readily they react. The products lie above this saddle, so the whole step can be far slower.", "rates": [{"celsius": 100, "log10_per_second": {"r²SCAN+rVV10": -1.7, "CCSD(T) on a cluster": -5.2, "HSE06-D3(BJ)": -2.8, "rev-vdW-DF2": 0.2, "RPBE": 0.1, "ωB97M-V": -5.0}, "spread_in_decades": 5.4}, {"celsius": 200, "log10_per_second": {"r²SCAN+rVV10": 1.2, "CCSD(T) on a cluster": -1.5, "HSE06-D3(BJ)": 0.4, "rev-vdW-DF2": 2.7, "RPBE": 2.6, "ωB97M-V": -1.3}, "spread_in_decades": 4.2}, {"celsius": 300, "log10_per_second": {"r²SCAN+rVV10": 3.2, "CCSD(T) on a cluster": 0.9, "HSE06-D3(BJ)": 2.5, "rev-vdW-DF2": 4.4, "RPBE": 4.3, "ωB97M-V": 1.0}, "spread_in_decades": 3.5}, {"celsius": 400, "log10_per_second": {"r²SCAN+rVV10": 4.5, "CCSD(T) on a cluster": 2.6, "HSE06-D3(BJ)": 3.9, "rev-vdW-DF2": 5.5, "RPBE": 5.5, "ωB97M-V": 2.7}, "spread_in_decades": 2.9}]}, {"of": "Backwards from the path's end over the saddle. The molecule can desorb instead, so this doesn't rank gases by how readily they react.", "rates": [{"celsius": 100, "log10_per_second": {"r²SCAN+rVV10": 2.7, "CCSD(T) on a cluster": -1.9, "HSE06-D3(BJ)": 1.1, "rev-vdW-DF2": 2.7, "RPBE": 3.4, "ωB97M-V": -1.1}, "spread_in_decades": 4.6}, {"celsius": 200, "log10_per_second": {"r²SCAN+rVV10": 4.7, "CCSD(T) on a cluster": 1.1, "HSE06-D3(BJ)": 3.4, "rev-vdW-DF2": 4.7, "RPBE": 5.2, "ωB97M-V": 1.7}, "spread_in_decades": 3.6}, {"celsius": 300, "log10_per_second": {"r²SCAN+rVV10": 5.9, "CCSD(T) on a cluster": 3.0, "HSE06-D3(BJ)": 4.9, "rev-vdW-DF2": 6.0, "RPBE": 6.4, "ωB97M-V": 3.5}, "spread_in_decades": 3.0}, {"celsius": 400, "log10_per_second": {"r²SCAN+rVV10": 6.8, "CCSD(T) on a cluster": 4.3, "HSE06-D3(BJ)": 6.0, "rev-vdW-DF2": 6.8, "RPBE": 7.2, "ωB97M-V": 4.7}, "spread_in_decades": 2.5}]}]}, "notes": ["A separate search over sites and conformers found no product of this equation alone that lies more than 0.05 eV below this path's."], "states": {"about": "All of these are r²SCAN+rVV10's, unless a key names another method. An atom's number is its place in the cell, and a bonded neighbour is any atom within about 1.3 times the sum of the covalent radii, which at a saddle can be a mere contact. Energies count from the surface before the step, with any arriving gas far away. An imaginary wavenumber is from DFT's curvature along a direction that the optimiser's model gave, so its size is a lower limit. Stiff vibrations are the harmonic ones above 1300 cm⁻¹, of the atoms around the reacting bonds alone. A slab's gap and edges are those of the whole thin slab at its k-points, surface states and underside included, so they aren't the material's own. Where a molecule has no bound empty level, its LUMO is a state of its box. The dipole is the whole cell's, and is positive where its positive end is on top.", "in_order": [{"state": "the surface before the step", "is": "a minimum", "lengths_Å": {"Mg112–C113": 2.35, "Mg112–C114": 2.33, "Mg112–C115": 2.32, "Mg112–C116": 2.32, "Mg112–C117": 2.34}, "bonded_neighbours_Å": {"Mg112": "O98 1.90, O104 2.10, C116 2.32, C115 2.32, C114 2.33, C117 2.34, C113 2.35", "C113": "H118 1.08, C117 1.42, C114 1.42, Mg112 2.35", "C114": "H119 1.08, C115 1.42, C113 1.42, Mg112 2.33", "C115": "H120 1.08, C114 1.42, C116 1.42, Mg112 2.32", "C116": "H121 1.08, C115 1.42, C117 1.42, Mg112 2.32", "C117": "H122 1.08, C113 1.42, C116 1.42, Mg112 2.34"}, "bader_charges_e": {"Mg112": 1.74, "C113": -0.2, "C114": -0.2, "C115": -0.18, "C116": -0.2, "C117": -0.2}, "gap_eV": {"r²SCAN+rVV10": 4.17, "HSE06-D3(BJ)": 4.81}, "band_edges_from_the_vacuum_eV": {"r²SCAN+rVV10": {"highest_filled": -5.9, "lowest_empty": -1.73}, "HSE06-D3(BJ)": {"highest_filled": -6.35, "lowest_empty": -1.55}}, "dipole_e_Å": -0.11}, {"state": "the first arriving gas", "is": "a molecule of H₂O", "lengths_Å": {"O123–H124": 0.96}, "stiff_vibrations_per_cm": [1642, 3811, 3913], "bonded_neighbours_Å": {"O123": "H124 0.96, H125 0.96", "H124": "O123 0.96"}, "bader_charges_e": {"O123": -1.13, "H124": 0.57}, "homo_lumo_gap_eV": {"r²SCAN+rVV10": 7.22, "HSE06-D3(BJ)": 7.97}}, {"state": "the second arriving gas", "is": "a molecule of H₂O", "lengths_Å": {"O126–H127": 0.96}, "stiff_vibrations_per_cm": [1642, 3811, 3913], "bonded_neighbours_Å": {"O126": "H127 0.96, H128 0.96", "H127": "O126 0.96"}, "bader_charges_e": {"O126": -1.13, "H127": 0.57}, "homo_lumo_gap_eV": {"r²SCAN+rVV10": 7.22, "HSE06-D3(BJ)": 7.97}}, {"state": "the adsorbed complex", "is": "a minimum off the path, the lowest that was found with the gas whole, which may lie at another site", "energy_eV": -2.05, "lengths_Å": {"H124–O126": 3.16, "O126–H127": 0.96, "O123–H124": 1.01, "O126–Mg112": 2.04, "H124–O98": 1.6}, "bonded_neighbours_Å": {"O98": "Si74 1.59, Mg112 1.95", "Mg112": "O98 1.95, O126 2.04, O104 2.13, C114 2.37, C113 2.38, C115 2.40, C117 2.40, C116 2.41", "O123": "H125 0.96, H124 1.01", "H124": "O123 1.01", "O126": "H127 0.96, H128 0.99, Mg112 2.04", "H127": "O126 0.96"}, "bader_charges_e": {"O98": -1.65, "Mg112": 1.76, "O123": -1.24, "H124": 0.65, "O126": -1.29, "H127": 0.6, "sum over the atoms from the gas": -0.03}, "gap_eV": {"r²SCAN+rVV10": 3.94, "HSE06-D3(BJ)": 4.53}, "dipole_e_Å": 0.12, "other_bonds_since_the_reactants": "Mg112–O126 formed"}, {"state": "the path's start", "is": "a minimum", "energy_eV": -1.69, "lengths_Å": {"H124–O126": 1.72, "H127–C114": 3.8, "Mg112–O123": 2.1, "O126–H127": 0.96, "O123–H124": 1.0, "Mg112–C113": 2.4, "Mg112–C114": 2.45, "Mg112–C115": 2.43, "Mg112–C116": 2.38, "Mg112–C117": 2.35}}, {"state": "the saddle", "is": "a saddle", "energy_eV": -0.88, "lengths_Å": {"H124–O126": 1.0, "H127–C114": 1.41, "Mg112–O123": 1.93, "O126–H127": 1.25, "O123–H124": 1.7, "Mg112–C113": 2.82, "Mg112–C114": 3.04, "Mg112–C115": 2.84, "Mg112–C116": 2.41, "Mg112–C117": 2.4}, "angles_deg": {"H127–O126–H124": 99, "O123–H124–O126": 150, "O126–H127–C114": 177, "Mg112–C114–H127": 63, "H124–O123–Mg112": 90, "C113–Mg112–O123": 121, "C114–Mg112–O123": 94, "C115–Mg112–O123": 85, "C116–Mg112–O123": 105, "C117–Mg112–O123": 136}, "imaginary_wavenumber_per_cm": 885, "bonded_neighbours_Å": {"Mg112": "O98 1.92, O123 1.93, O104 2.08, C117 2.40, C116 2.41", "C113": "H118 1.08, C117 1.39, C114 1.44", "C114": "H119 1.09, C113 1.44, C115 1.44", "C115": "H120 1.08, C116 1.39, C114 1.44", "C116": "H121 1.08, C115 1.39, C117 1.45, Mg112 2.41", "C117": "H122 1.08, C113 1.39, C116 1.45, Mg112 2.40", "O123": "H125 0.96, Mg112 1.93", "H124": "O126 1.00", "O126": "H124 1.00, H128 1.01, H127 1.25", "H127": "O126 1.25"}, "bader_charges_e": {"Mg112": 1.75, "C113": -0.07, "C114": -0.21, "C115": -0.08, "C116": -0.21, "C117": -0.22, "O123": -1.35, "H124": 0.64, "O126": -1.19, "H127": 0.45}, "gap_eV": {"r²SCAN+rVV10": 4.32, "HSE06-D3(BJ)": 4.96}, "dipole_e_Å": 0.22}, {"state": "the path's end", "is": "a minimum", "energy_eV": -1.7, "lengths_Å": {"H124–O126": 0.98, "H127–C114": 1.1, "Mg112–O123": 1.87, "O126–H127": 2.74, "O123–H124": 2.95, "Mg112–C113": 3.61, "Mg112–C114": 3.3, "Mg112–C115": 2.54, "Mg112–C116": 2.55, "Mg112–C117": 3.25}, "bonded_neighbours_Å": {"Mg112": "O123 1.87, O98 1.88, O104 2.08, C115 2.54, C116 2.55", "C113": "H118 1.08, C117 1.35, C114 1.49", "C114": "H127 1.10, H119 1.10, C113 1.49, C115 1.49", "C115": "H120 1.08, C116 1.36, C114 1.49, Mg112 2.54", "C116": "H121 1.09, C115 1.36, C117 1.46, Mg112 2.55", "C117": "H122 1.08, C113 1.35, C116 1.46", "O123": "H125 0.95, Mg112 1.87", "H124": "O126 0.98", "O126": "H128 0.97, H124 0.98", "H127": "C114 1.10"}, "bader_charges_e": {"Mg112": 1.75, "C113": -0.03, "C114": 0.01, "C115": -0.14, "C116": -0.16, "C117": -0.04, "O123": -1.37, "H124": 0.63, "O126": -1.23, "H127": 0.08}, "gap_eV": {"r²SCAN+rVV10": 4.05, "HSE06-D3(BJ)": 4.93}, "dipole_e_Å": 0.38}, {"state": "the surface after the step", "is": "a minimum", "lengths_Å": {"Mg112–O123": 1.84}, "stiff_vibrations_per_cm": [3948], "bonded_neighbours_Å": {"Mg112": "O123 1.84, O98 1.85, O104 2.08, O78 2.29", "O123": "H125 0.95, Mg112 1.84"}, "bader_charges_e": {"Mg112": 1.77, "O123": -1.39}, "gap_eV": {"r²SCAN+rVV10": 5.64, "HSE06-D3(BJ)": 6.71}, "band_edges_from_the_vacuum_eV": {"r²SCAN+rVV10": {"highest_filled": -7.21, "lowest_empty": -1.57}, "HSE06-D3(BJ)": {"highest_filled": -8.12, "lowest_empty": -1.41}}, "dipole_e_Å": 0.01, "other_bonds_since_the_reactants": "O78–Mg112 formed"}, {"state": "the first leaving gas", "is": "a molecule of C₅H₆", "lengths_Å": {"H127–C114": 1.1}, "bonded_neighbours_Å": {"C113": "H118 1.08, C117 1.35, C114 1.50", "C114": "H127 1.10, H119 1.10, C115 1.50, C113 1.50", "C115": "H120 1.08, C116 1.35, C114 1.50", "C116": "H121 1.08, C115 1.35, C117 1.46", "C117": "H122 1.08, C113 1.35, C116 1.46", "H127": "C114 1.10"}, "bader_charges_e": {"C113": -0.05, "C114": 0.02, "C115": -0.05, "C116": -0.04, "C117": -0.04, "H127": 0.03}, "homo_lumo_gap_eV": {"r²SCAN+rVV10": 4.15, "HSE06-D3(BJ)": 5.0}}, {"state": "the second leaving gas", "is": "a molecule of H₂O", "lengths_Å": {"H124–O126": 0.96}, "stiff_vibrations_per_cm": [1641, 3812, 3912], "bonded_neighbours_Å": {"H124": "O126 0.96", "O126": "H128 0.96, H124 0.96"}, "bader_charges_e": {"H124": 0.57, "O126": -1.13}, "homo_lumo_gap_eV": {"r²SCAN+rVV10": 7.22, "HSE06-D3(BJ)": 7.97}}]}, "structures": {"about": "Positions in Å of the reacting groups and the atoms that hold them, with the vacuum along +z. The slab is periodic in its plane, so two bonded atoms may be printed a cell apart. The minima and saddles are r²SCAN+rVV10's.", "the path's start": "O98 1.41 11.27 13.85; O104 4.63 11.64 14.20; Mg112 2.78 11.14 15.20; C113 1.84 9.37 16.53; C114 2.21 10.36 17.46; C115 3.62 10.52 17.40; C116 4.11 9.60 16.43; C117 3.01 8.90 15.89; H118 0.83 9.03 16.33; H119 1.54 10.90 18.11; H120 4.22 11.17 18.01; H121 5.15 9.42 16.20; H122 3.06 8.12 15.14; O123 2.19 13.04 15.90; H124 1.20 12.97 15.88; H125 2.44 13.20 16.81; O126 -0.36 12.55 15.29; H127 -0.84 11.88 15.78; H128 0.16 12.04 14.60", "the saddle": "O98 1.39 11.30 13.84; O104 4.69 11.52 14.13; Mg112 2.84 11.56 15.08; C113 1.72 9.27 16.30; C114 1.26 10.20 17.30; C115 2.44 10.86 17.80; C116 3.54 10.42 17.08; C117 3.09 9.42 16.14; H118 1.09 8.60 15.73; H119 0.38 10.02 17.90; H120 2.45 11.60 18.59; H121 4.57 10.72 17.24; H122 3.72 8.85 15.46; O123 2.36 13.34 15.66; H124 0.78 12.81 15.99; H125 2.80 13.83 16.35; O126 0.06 12.11 15.90; H127 0.59 11.20 16.56; H128 0.27 11.78 14.97", "the path's end": "O98 1.35 11.34 13.83; O104 4.68 11.40 14.10; Mg112 2.81 11.89 14.88; C113 1.39 8.73 15.92; C114 0.82 9.92 16.62; C115 2.02 10.72 17.00; C116 3.13 10.04 16.60; C117 2.73 8.81 15.92; H118 0.79 7.95 15.48; H119 0.26 9.63 17.52; H120 1.99 11.64 17.57; H121 4.16 10.33 16.81; H122 3.42 8.10 15.48; O123 2.97 13.64 15.50; H124 0.06 13.78 15.05; H125 3.69 14.14 15.89; O126 -0.54 13.02 15.21; H127 0.10 10.48 16.00; H128 -0.15 12.35 14.62"}, "notes_on_the_results": {"doubts": ["This hydroxide can react further. The reaction energy leaves that out."]}, "run_times": ["search for the lowest product with the learned potential PET-MAD and D3(BJ), 2 runs (128 to 133 atoms): 515 to 821 s each on 16 vCPUs (AMD EPYC, Intel Xeon).", "first guesses at the step's saddles with the learned potential PET-MAD and D3(BJ), 2 runs (128 to 133 atoms): 565 to 633 s each on 16 vCPUs (AMD EPYC).", "relaxations with a learned potential, and not DFT, 3 runs (114 to 128 atoms): 42 to 78 s each on one shared H100.", "checks of the proposed structures with the learned potential PET-MAD and D3(BJ), 3 runs (128 to 133 atoms): 59 to 505 s each on 8 vCPUs (AMD EPYC).", "r²SCAN+rVV10 relaxation in our DFT code, with the learned potential PET-MAD choosing the steps, 16 runs (112 to 128 atoms): 32 to 179 s each on 16 vCPUs (AMD EPYC, Intel Xeon).", "r²SCAN+rVV10 single point in our DFT code, with a search for lower electronic states, 19 runs (112 to 128 atoms): 43 to 262 s each on 16 vCPUs (AMD EPYC, AMD EPYC 9755, Intel Xeon, Intel Xeon 6975P-C).", "r²SCAN+rVV10 relaxation of a molecule in our DFT code, with the learned potential PET-MAD choosing the steps, 5 runs (3 to 21 atoms): 12 to 53 s each on 8 vCPUs (AMD EPYC).", "r²SCAN+rVV10 single point of a molecule in our DFT code, with a search for lower electronic states, 5 runs (3 to 21 atoms): 15 to 72 s each on 8 vCPUs (AMD EPYC).", "search for the step's paths with the learned potential PET-MAD and D3(BJ) (128 atoms): 5,585 s on 16 vCPUs (AMD EPYC).", "searches for saddles and their ends with a learned potential, and not DFT, 3 runs (128 atoms): 35 to 605 s each on one shared H100.", "turning groups about their bonds, with no energies: 2 s on 4 vCPUs (Intel Xeon).", "r²SCAN+rVV10 search for saddles and their ends in our DFT code, with the learned potential PET-MAD choosing the steps (128 atoms): 944 s on 16 vCPUs (AMD EPYC).", "rev-vdW-DF2 single point of a molecule in our DFT code, with a search for lower electronic states, 3 runs (3 to 11 atoms): 11 to 42 s each on 8 vCPUs (AMD EPYC, Intel Xeon).", "RPBE single point of a molecule in our DFT code, with a search for lower electronic states, 3 runs (3 to 11 atoms): 6 to 38 s each on 8 vCPUs (AMD EPYC, Intel Xeon).", "HSE06-D3(BJ) single point of a molecule in our DFT code, with a search for lower electronic states, 3 runs (3 to 11 atoms): 12 to 53 s each on 8 vCPUs (AMD EPYC, Intel Xeon).", "ωB97M-V single point of a molecule in our DFT code, with a search for lower electronic states, 3 runs (3 to 11 atoms): 34 to 152 s each on 8 vCPUs (AMD EPYC, Intel Xeon).", "rev-vdW-DF2 single point in our DFT code, with a search for lower electronic states (122 atoms): 45 s on 16 vCPUs (AMD EPYC).", "RPBE single point in our DFT code, with a search for lower electronic states (122 atoms): 39 s on 16 vCPUs (AMD EPYC).", "HSE06-D3(BJ) single point in our DFT code, with a search for lower electronic states (122 atoms): 13 s on one H200.", "ωB97M-V single point in our DFT code, with a search for lower electronic states (122 atoms): 24 s on one H200.", "rev-vdW-DF2 single points on 4 structures in our DFT code, with a search for lower electronic states (128 atoms): 370 s on 16 vCPUs (Intel Xeon).", "RPBE single points on 4 structures in our DFT code, with a search for lower electronic states (128 atoms): 248 s on 16 vCPUs (Intel Xeon).", "HSE06-D3(BJ) single points on 4 structures in our DFT code, with a search for lower electronic states (128 atoms): 55 s on one H100.", "ωB97M-V single points on 4 structures in our DFT code, with a search for lower electronic states (128 atoms): 108 s on one H100.", "r²SCAN+rVV10 force constants by finite differences in our DFT code, 5 runs (114 to 128 atoms): 326 to 1,642 s each on 16 vCPUs (AMD EPYC, Intel Xeon).", "r²SCAN+rVV10 force constants by finite differences in our DFT code, 3 runs (3 to 11 atoms): 35 to 536 s each on 8 vCPUs (AMD EPYC, Intel Xeon).", "single points of a molecule or a capped cluster in HSE06-D3(BJ), ωB97M-V, r²SCAN+rVV10, in a triple-zeta basis, in our DFT code, 8 runs (3 to 29 atoms): 4 to 105 s each on 8 vCPUs (AMD EPYC, Intel Xeon).", "CCSD(T) of a molecule or a capped cluster in a triple-zeta basis, with MP2 in a quadruple-zeta one, in our DFT code, 4 runs (23 to 29 atoms): 75 to 1,468 s each on 32 vCPUs (AMD EPYC, Intel Xeon).", "CCSD(T) of a molecule or a capped cluster in a triple-zeta basis, with MP2 in a quadruple-zeta one, in our DFT code, 3 runs (3 to 11 atoms): 4 to 48 s each on 8 vCPUs (AMD EPYC, Intel Xeon).", "CCSD(T) of a molecule or a capped cluster in a triple-zeta basis, with MP2 in a quadruple-zeta one, in our DFT code (15 atoms): 34 s on 16 vCPUs (AMD EPYC)."]}